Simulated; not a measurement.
{"formula": "SeO2", "space_group": "Cc", "property": "large polarons", "method": {"name": "r²SCAN+rVV10, by Fröhlich's model and Feynman's solution of it, from the band masses, the Born charges and the vibrations at Γ, with the response to a field in r²SCAN", "program": "dft", "known_error": "In our tests on six simple semiconductors and halides, the electrons' coupling lay within 20% of the value that follows from measurements in five (listed by Devreese, arXiv:cond-mat/0004497) and was half of it in CuCl (whose measured phonon we took from memory), and holes, edges of d or f bands and compounds of Pb, Bi or Po weren't tested."}, "notes": ["Spin–orbit coupling is left out. Where an edge is made of the levels of Se, other than s levels, it can change that carrier's mass severalfold, and the other values change with the mass.", "Masses are in electron masses, at the polar phonons' energy from each band edge, and α is the Fröhlich coupling. The model leaves out short-range forces, which can trap a carrier whatever its α.", "Here k is in the reciprocal vectors of the cell that is given.", "The remaining notes are on the crystal's structure and ground state.", "The gap in r²SCAN+rVV10 is typically 20 to 30% too narrow, by our tests."], "caution": "Some of these results are doubtful; see the notes after them.", "structure": {"cell": {"a": 7.86, "b": 13.473, "c": 4.002, "beta": 118.87}, "sites": [["Se", "4a", 0, 0.143, 0], ["Se", "4a", 0.0481, 0.3786, 0.2075], ["O", "4a", -0.0029, 0.255, 0.2801], ["O", "4a", 0.2513, 0.346, 0.1241], ["O", "4a", 0.3918, 0.0973, 0.2674], ["O", "4a", 0.4857, 0.4327, 0.7954]], "relaxed_in": "r²SCAN+rVV10", "starting_structure": "a calculated one from the Alexandria database"}, "values": {"electron_frohlich_coupling": 4.49, "electron_polaron_binding_meV": 197, "electron_polaron_mass_m_e": null, "hole_frohlich_coupling": 5.79, "hole_polaron_binding_meV": null, "hole_polaron_mass_m_e": null, "mean_longitudinal_polar_phonon_meV": 39}, "ground_state": {"method": "r²SCAN+rVV10", "program": "dft", "energy_above_hull_meV_per_atom": 59, "magnetic_order": "none"}, "notes_on_the_results": {"notes": ["ε∞ is 3.51 and ε₀ is 8.56, and 1/ε∞ − 1/ε₀, as a mean over directions, is 0.163. The longitudinal polar modes that screen most lie between 6 and 89 meV. One mean stands for them only roughly.", "Electrons, at a point near k = (0, 0.4, 0): the conductivity mass is 1.6, and α uses ⟨√m⟩² = 1.8. Summed over the polar modes, α is 4.49, and with a mean phonon of 41 meV the length √(ħ/2mω) is 7.2 Å. The polaron is bound by 197 meV, and its mass is 7.2. With the band's anisotropy, the coupling adds to the polaron's mass, to first order, as α = 5.63 would in a round band. By direction and band, the masses run from about 0.99 to 17 or more, so one mass stands for them only roughly. The polaron's mass counts as no value, since at so strong a coupling it rises steeply with any error in α, and the carrier may trap itself. At 0.46 Å⁻¹ from this edge the band is still within 0.03 eV of it, so these carriers' values are rough.", "Holes, at a point near k = (0.22, 0, −0.37): the conductivity mass is 3.1, and α uses ⟨√m⟩² = 2.8. Summed over the polar modes, α is 5.79, and with a mean phonon of 39 meV the length √(ħ/2mω) is 5.9 Å. The polaron is bound by 251 meV, and its mass is 19. The polaron's binding and mass count as no value, since so strongly coupled a carrier may well trap itself and hop, which a large polaron's model doesn't describe.", "Each band within 0.12 eV of an edge is calculated out to 0.4 Å⁻¹ from it, and interpolated smoothly between the calculated directions. The conductivity mass is from the carriers' mean squared speed in those bands, by Boltzmann's weights. Their kT is set to two fifths of the phonons' energy, so that a parabolic band's current would be carried at that energy.", "For the coupling and the range of masses, a band is taken as a parabola in each direction, which understates α and the polaron's mass where it flattens further out. Where it doesn't reach the phonons' energy, the parabola is fitted where it comes nearest to that, and is rough. In the coupling, a split-off band counts by its Boltzmann factor at 300 K, or is left out if it's over 0.04 eV away and flat in some direction. A polaron's mass is the conductivity mass times the factor that Feynman's whole solution gives for the ellipsoid that best fits its band.", "In this method a strain lowers the structure's energy, so it is mechanically unstable, and these values are for it undistorted.", "The remaining notes are on the crystal's structure and ground state.", "The crystal lies 59 meV per atom above another structure of this formula, a measured one (COD 9008418) in space group P4_2/mbc."]}, "run_times": {"this_property": ["r²SCAN+rVV10 finite-difference Γ-point phonons with their ground state (12 atoms, 54 k-points): 93 s on 16 vCPUs (Intel Xeon).", "r²SCAN DFPT permittivity and Born charges with their ground state (12 atoms, 54 k-points, further k-points of its own for the field's response): 12 s on 16 vCPUs (AMD EPYC).", "r²SCAN+rVV10 single point with band energies, 2 runs (12 atoms, 54 k-points): 11 s (bands at 197 k-points) and 15 s (bands at 196 k-points) on 16 vCPUs (Intel Xeon).", "r²SCAN+rVV10 single point with band energies (12 atoms, 54 k-points, bands at 1 k-point): 9 s on 4 vCPUs (Intel Xeon).", "r²SCAN+rVV10 single point with band energies (12 atoms, 54 k-points, bands at 197 k-points): 36 s on 4 vCPUs (Intel Xeon).", "Together these used 38 vCPU-minutes."]}}